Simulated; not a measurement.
{"formula": "KNaFe2Cl8", "space_group": "C2/m", "property": "relaxed structure and formation energy", "method": {"name": "r²SCAN+U+rVV10 (U = 2.5 eV on Fe)", "program": "dft", "known_error": "On oxides and halides with a U in our tests, it missed measured formation enthalpies by 0.03 eV per atom and volumes by 2% on average. Its competing phases and elements may have used any of our builds. Put on one zero, their energies agreed within 0.13 meV per atom in nine of ten, but about one magnetic run in fifty ended in another state."}, "notes": ["A learned potential took the relaxation's first steps, and DFT finished it. No distortion of lower symmetry was looked for, except any that an order of spins or orbitals brings, so the crystal may be unstable against one.", "The hull is built from a list of measured and predicted phases of these elements, in the same method. Most of those were relaxed by a learned potential and then loosely by DFT, which in a few left the potential's cell as it was.", "The energies of the metals with a U, and of O₂, F₂ and Cl₂, each have a shift that is fitted to measured formation enthalpies.", "A label such as Cl1 counts that element's sites, in the structure's order.", "The formation energy is relative to bcc K, bcc Na, Fe's fitted energy and Cl₂'s fitted energy.", "Our list of phases has no other structure of this formula, so none was compared.", "Its gap is called direct or indirect in the zone of the magnetic cell, which is twice as large as the crystal's primitive cell and folds its bands.", "In our tests on five chlorides and bromides, the gap in r²SCAN with a U was up to 1.5 eV too narrow.", "r²SCAN+U+rVV10 can choose the wrong magnetic order, or give one to a crystal that really has none."], "values": {"formation_energy_eV_per_atom": -1.42, "energy_above_hull_meV_per_atom": 25, "band_gap_eV": 2.77, "gap_is_direct": false, "least_direct_gap_eV": 2.8, "density_g_per_cm3": 2.23, "volume_Å3_per_atom": 28.38, "magnetic_order": "antiferromagnetic", "kind_of_order_is_decided_in_this_method": true, "net_moment_μB_per_formula_unit": 0.0, "dimensions_of_bonding": 3, "is_polar": false, "nearest_neighbours_Å": {"Fe–Cl": 2.19, "Na–Cl": 2.73, "K–Cl": 3.14}, "neighbours": {"K": "6 Cl (4 at 3.14 and 2 at 3.26 Å)", "Na": "6 Cl (2 at 2.73 and 4 at 2.79 Å) [NaCl₆ octahedron, angles 83 to 97°]", "Fe": "4 Cl (1 at 2.19, 1 at 2.20 and 2 at 2.23 Å) [FeCl₄ tetrahedron, angles 107 to 117°]", "Cl1": "1 Fe at 2.19 Å and 1 Na at 2.73 Å", "Cl2": "1 Fe at 2.20 Å and 1 K at 3.26 Å", "Cl3": "1 Fe at 2.23 Å, 1 Na at 2.79 Å and 1 K at 3.14 Å"}, "lowest_mixture_of_other_formulas": [{"formula": "KFeCl4", "space_group": "P2_1/c", "share_of_atoms": 0.5, "formation_energy_eV_per_atom": -1.492, "structure_is_from": "the Materials Project"}, {"formula": "FeCl3", "space_group": "R-3", "share_of_atoms": 0.333, "formation_energy_eV_per_atom": -1.054, "structure_is_from": "the Materials Project"}, {"formula": "NaCl", "space_group": "Fm-3m", "share_of_atoms": 0.167, "formation_energy_eV_per_atom": -2.091, "structure_is_from": "the Materials Project"}], "energy_above_that_mixture_meV_per_atom": 25}, "structure": {"cell": {"a": 10.184, "b": 7.331, "c": 9.183, "beta": 96.62}, "sites": [["K", "2a", 0, 0, 0], ["Na", "2c", 0, 0, 0.5], ["Fe", "4i", 0.4003, 0, 0.7275], ["Cl", "4i", 0.2692, 0, 0.5205], ["Cl", "4i", 0.3068, 0, 0.9319], ["Cl", "8j", -0.027, 0.2523, 0.271]], "relaxed_in": "r²SCAN+U+rVV10 (U = 2.5 eV on Fe)", "before_relaxation": {"source": "a calculated one from the Alexandria database", "space_group": "C2/m", "cell": {"a": 11.072, "b": 7.44, "c": 9.533, "beta": 93.16}, "sites": [["K", "2a", 0, 0, 0], ["Na", "2c", 0, 0, 0.5], ["Fe", "4i", 0.3785, 0, 0.7281], ["Cl", "4i", 0.2572, 0, 0.5386], ["Cl", "4i", 0.2859, 0, 0.9261], ["Cl", "8j", 0.0035, 0.2567, 0.2738]]}}, "notes_on_the_results": {"notes": ["Through its 6 Cl, Na shares corners with 6 Fe. Through its 4 Cl, Fe shares corners with 3 Na. That count leaves out K.", "Occupations of the d shells' natural orbitals, out of 1 for each spin, with U = 2.5 eV on Fe: Fe, majority 1.00 × 5 and minority 0.25, 0.23 × 2, 0.13, 0.12."]}, "run_times": {"relaxation_and_ground_state": ["The learned potential PET-OMat, first guess at the structure, which DFT may not use (12 atoms): 7 s on 4 vCPUs (AMD EPYC).", "r²SCAN+U+rVV10 single point, 7 runs (12 atoms): from 6 s (30 k-points, light settings) to 11 s (30 k-points, spin-polarised) on 4 vCPUs (AMD EPYC), summing to 55 s.", "r²SCAN+U+rVV10 single point, 21 runs (spin-polarised): from 7 s (24 atoms, 16 k-points, light settings) to 44 s (24 atoms, 64 k-points) on 16 vCPUs (Intel Xeon), summing to 5.8 min.", "r²SCAN+U+rVV10 relaxation, 2 runs (12 atoms, 30 k-points, spin-polarised): 8 s (2 steps) and 17 s (7 steps) on 16 vCPUs (Intel Xeon).", "r²SCAN+U+rVV10 single point with band energies, 2 runs (24 atoms, 64 k-points, spin-polarised): 42 s (bands at 14 k-points) and 69 s (bands at 80 k-points) on 16 vCPUs (Intel Xeon).", "Together these used 2.2 vCPU-hours."]}}